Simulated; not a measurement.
{"formula": "Ba2AsF7", "space_group": "C2/c", "property": "large polarons", "method": {"name": "r²SCAN, by Fröhlich's model and Feynman's solution of it, from the band masses, the Born charges and the vibrations at Γ", "program": "dft", "known_error": "In our tests on six simple semiconductors and halides, the electrons' coupling lay within 20% of the value that follows from measurements in five (listed by Devreese, arXiv:cond-mat/0004497) and was half of it in CuCl (whose measured phonon we took from memory), and holes, edges of d or f bands and compounds of Pb, Bi or Po weren't tested."}, "notes": ["Spin–orbit coupling is left out. Where an edge is made of the levels of As, other than s levels, it can change that carrier's mass severalfold, and the other values change with the mass.", "Masses are in electron masses, at the polar phonons' energy from each band edge, and α is the Fröhlich coupling. The model leaves out short-range forces, which can trap a carrier whatever its α.", "Here k is in the reciprocal vectors of the cell that is given.", "The remaining notes are on the crystal's structure and ground state.", "The gap of a halide in r²SCAN is typically 25 to 35% too narrow, by our tests."], "values": {"electron_frohlich_coupling": 11.6, "electron_polaron_binding_meV": null, "electron_polaron_mass_m_e": null, "hole_frohlich_coupling": 19.4, "hole_polaron_binding_meV": null, "hole_polaron_mass_m_e": null, "mean_longitudinal_polar_phonon_meV": 42}, "structure": {"cell": {"a": 13.875, "b": 7.133, "c": 8.829, "beta": 129.64}, "sites": [["Ba", "8f", 0.1944, 0.0449, 0.1006], ["As", "4e", 0, 0.3895, 0.25], ["F", "4e", 0, 0.1363, 0.25], ["F", "8f", 0.0886, 0.344, 0.1452], ["F", "8f", 0.1661, 0.3507, 0.5078], ["F", "8f", 0.1542, 0.1754, 0.7921]], "relaxed_in": "r²SCAN", "starting_structure": "a calculated one from the Alexandria database"}, "ground_state": {"method": "r²SCAN", "program": "dft", "energy_above_hull_meV_per_atom": 50, "magnetic_order": "none"}, "notes_on_the_results": {"notes": ["ε∞ is 2.46 and ε₀ is 13.1, and 1/ε∞ − 1/ε₀, as a mean over directions, is 0.325. The longitudinal polar modes that screen most lie between 19 and 56 meV.", "Electrons, at the zone-boundary point k = (0.5, 0.5, 0): the conductivity mass is 3.0, and α uses ⟨√m⟩² = 3.7. Summed over the polar modes, α is 11.59, and with a mean phonon of 42 meV the length √(ħ/2mω) is 5.0 Å. The polaron is bound by 720 meV, and its mass is 1300. With the band's anisotropy, the coupling adds to the polaron's mass, to first order, as α = 15.74 would in a round band. By direction and band, the masses run from about 1.3 to 35 or more, so one mass stands for them only roughly. The polaron's binding and mass count as no value, since so strongly coupled a carrier may well trap itself and hop, which a large polaron's model doesn't describe.", "Holes, at Γ: the conductivity mass is 11, and α uses ⟨√m⟩² = 10. Summed over the polar modes, α is 19.39, and with a mean phonon of 42 meV the length √(ħ/2mω) is 3.0 Å. The polaron is bound by 1770 meV, and its mass is 28000. By direction and band, the masses run from about 6.1 to 19 or more, so one mass stands for them only roughly. The polaron's binding and mass count as no value, since so strongly coupled a carrier may well trap itself and hop, which a large polaron's model doesn't describe. Many carriers would lie further from the edge than the band was followed, so the conductivity mass and the polaron's mass are rough.", "Each band within 0.12 eV of an edge is calculated out to 0.4 Å⁻¹ from it, and interpolated smoothly between the calculated directions. The conductivity mass is from the carriers' mean squared speed in those bands, by Boltzmann's weights. Their kT is set to two fifths of the phonons' energy, so that a parabolic band's current would be carried at that energy.", "For the coupling and the range of masses, a band is taken as a parabola in each direction, which understates α and the polaron's mass where it flattens further out. Where it doesn't reach the phonons' energy, the parabola is fitted where it comes nearest to that, and is rough. In the coupling, a split-off band counts by its Boltzmann factor at 300 K, or is left out if it's over 0.04 eV away and flat in some direction. A polaron's mass is the conductivity mass times the factor that Feynman's whole solution gives for the ellipsoid that best fits its band."]}, "run_times": {"this_property": ["r²SCAN DFPT Γ-point phonons, permittivity and Born charges with their ground state (20 atoms, 36 k-points, further k-points of its own for the field's response): 83 s on 16 vCPUs (Intel Xeon).", "r²SCAN single point with band energies, 2 runs (20 atoms, 36 k-points): 15 s (bands at 189 k-points) and 20 s (bands at 105 k-points) on 16 vCPUs.", "r²SCAN single point with band energies, 3 runs (20 atoms, 36 k-points): from 13 s to 15 s (both of those: bands at 11 k-points) on 4 vCPUs (Intel Xeon), summing to 42 s.", "Together these used 34 vCPU-minutes."]}}